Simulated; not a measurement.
{"material": "HfO2 with Gd on 6.25% of the cation sites and compensating vacancies on 1.56% of the O sites, as a (111) film at +3% biaxial strain", "wanted": "its permittivity, stiffness and piezoelectric constants", "series": ["Fluorite oxides with 2 Gd on cation sites and 1 anion vacancy, in a cell of 32 formula units, as a (111) film at +3% strain: the host changes", "HfO2 with 2 X on cation sites and 1 anion vacancy, in a cell of 32 formula units, as a (111) film at +3% strain: the element X changes", "HfO2 with 2 Gd on cation sites and 1 anion vacancy, in a cell of 32 formula units, as a (111) film: the strain changes"], "method": "Plane-wave PAW DFT in our DFT code, at 0 K, in a neutral periodic cell of 32 formula units, Hf30Gd2O63, with a smooth cutoff centred at 570 eV (510 in HSE06). Structures were searched with the learned potential PET-MAD, and relaxed on the forces of r²SCAN+rVV10. The cations are in one fixed quasi-random arrangement. Vacancies and guest anions are on the lowest sites that a search of each stress-free phase found. The search for the tetragonal phase leans against forms in which Hf and Zr lose their eighth bond, so such a form can lie lower. The film is a bulk cell with no surfaces, whose plane is held at this strain from the same composition's stress-free polar phase (positive is tensile). It can stretch and shear out of that plane. The other phases are clamped to that plane, each in the lowest of the orientations that fit it best. One that wasn't found may last in an orientation that fits less well. The 4f shell of Gd is held in the core. Values in r²SCAN, PBEsol and LDA are each relaxed again in that functional, on its own lattice. Gaps are between the last filled and the first empty level on four k-points that include Γ, after a search for lower electronic states, and HSE06's are on the r²SCAN+rVV10 structures. Optical permittivities and Born charges are by perturbation theory, on k-points that our DFT code refines. The ions' harmonic response, the stiffness and the Berry phases are by finite differences on the k-point (¼, ¼, ¼).", "definitions": "Permittivities are relative and at fixed strain, stiffnesses are at fixed field, and piezoelectric constants are the proper ones. All are those of one domain, with no part from moving walls, hopping defects or a change of phase. Axes 1, 2 and 3 are x, y and z, which lie along or near each cell's a, b and c. In the polar phase a is the long axis, and c points along the polarisation as counted from the fluorite structure. The tetragonal phase has a cell like the fluorite's, and its fourfold axis is that of its largest shift, which is usually a. d33f is along the normal of the film, with the plane across it clamped. A mean is a third of the trace. Stiffnesses are the slopes of the stress in the strained state, and C13 is that of σ3. The effective polar frequency is that at which one vibration with all the Born charges' strength would give the ions' part of the permittivity. The shifts are means along axis 3, for a field or a strain along it, and linearity is tested only there. Coordinations are Hoppe's effective ones.", "known_errors": ["Mean errors of r²SCAN+rVV10 against measurements at room temperature, with marks that were set beforehand: monoclinic and polar fluorites' static permittivity, 17% on 4 values (mark 25%); bulk yttria-stabilised zirconia's static permittivity, 21% on 4 values (mark 20%) and 44% on 1 change with doping, which misses; doped tetragonal and cubic films' static permittivity, 41% on 6 values (mark 25%), which misses; yttria-stabilised zirconia's optical permittivity, 9% on 1 value (mark 10%).", "For HfO2 and its alloys alone, the sizes were off by these amounts: static permittivity −31 to +145% (8 values).", "For ZrO2 and its alloys alone, the sizes were off by these amounts: static permittivity −11 to +27% (6 values); optical permittivity +9% (1 value).", "Laboratories differ by up to about half on these permittivities. Stiffnesses, piezoelectric constants, strained films and uncompensated vacancies weren't checked against measurements.", "Against denser k-meshes, in one or two doped cells, the semilocal permittivities, stiffnesses and e33 moved by 0.2% at most, and the shears' e by under 2%, but the one k-point splits tetragonal HfO2's two equal principal values by up to 6%.", "In 16 polar cells VASP, along our DFT code's patterns of shifts, differed on average by 2.9% in the ions' part of ε33, 3.7% in e33 and 0.6% in C33.", "In 3 doped hafnias, the standard deviation between two or three quasi-random arrangements was 0 to 2% in the monoclinic phase's mean static permittivity, 1 to 5% in the polar one's, 18 to 39% in the tetragonal one's and 7 to 43% in e33.", "In 5 doped zirconias, the standard deviation between two or three quasi-random arrangements was 0 to 1% in the monoclinic phase's mean static permittivity, 1 to 10% in the polar one's, 2 to 7% in the tetragonal one's and 3 to 32% in e33."], "doubts": ["Some of these results are doubtful; see the notes after them."], "phases": {"polar orthorhombic (Pca2₁)": {"mean_static_permittivity": {"r²SCAN+rVV10": 27.2, "r²SCAN": 29.7, "PBEsol": 29.1, "LDA": 26.9}, "static_permittivity_normal_to_the_film": {"r²SCAN+rVV10": 24.9, "r²SCAN": 26.8, "PBEsol": 26.9, "LDA": 24.9}, "static_permittivity_11_22_33": {"r²SCAN+rVV10": [20.7, 28.3, 32.6], "r²SCAN": [20.7, 30.8, 37.6], "PBEsol": [22.0, 30.8, 34.6], "LDA": [21.4, 28.4, 30.9]}, "mean_optical_permittivity": {"r²SCAN+rVV10": 4.66, "r²SCAN": 4.62, "PBEsol": 5.05, "LDA": 5.08}, "e33_C_per_m2": {"r²SCAN+rVV10": -2.19, "r²SCAN": -3.13, "PBEsol": -2.17, "LDA": -1.8}, "e31_C_per_m2": {"r²SCAN+rVV10": -3.97, "r²SCAN": -6.0, "PBEsol": -3.94, "LDA": -2.79}, "e32_C_per_m2": {"r²SCAN+rVV10": -2.58, "r²SCAN": -3.51, "PBEsol": -2.6, "LDA": -2.1}, "e15_C_per_m2": {"r²SCAN+rVV10": -0.63, "r²SCAN": -0.78, "PBEsol": -0.61, "LDA": -0.44}, "e24_C_per_m2": {"r²SCAN+rVV10": 0.62, "r²SCAN": 0.57, "PBEsol": 0.69, "LDA": 0.76}, "d33f_pm_per_V": {"r²SCAN+rVV10": 0.42, "r²SCAN": 0.18, "PBEsol": 1.0, "LDA": 1.49}, "C11_C22_C33_GPa": {"r²SCAN+rVV10": [208, 346, 349], "r²SCAN": [83, 316, 318], "PBEsol": [197, 329, 334], "LDA": [277, 362, 362]}, "C23_C13_C12_GPa": {"r²SCAN+rVV10": [89, 37, 59], "r²SCAN": [64, -23, 1], "PBEsol": [86, 38, 55], "LDA": [104, 73, 93]}, "C44_C55_C66_GPa": {"r²SCAN+rVV10": [78, 31, 84], "r²SCAN": [75, -4, 75], "PBEsol": [72, 21, 77], "LDA": [77, 46, 86]}, "gap_eV": {"r²SCAN+rVV10": 3.94, "r²SCAN": 4.03, "PBEsol": 3.55, "LDA": 3.49, "HSE06": 5.06}, "lattice_constants_A": {"r²SCAN+rVV10": [5.317, 5.107, 5.121], "r²SCAN": [5.338, 5.124, 5.133], "PBEsol": [5.31, 5.107, 5.117], "LDA": [5.257, 5.063, 5.075]}, "what_explains_them_in_r²SCAN+rVV10": {"angles_deg": [92.1, 92.2, 91.9], "volume_per_cation_site_A3": 34.69, "density_g_per_cm3": 9.988, "by_element": {"Gd": {"coordination": 6.5, "bond_A": 2.317, "bader_charge_e": 2.21, "mean_born_charge_e": 4.0, "shift_against_O_pm_per_MV_per_cm": 1.52, "shift_against_O_pm_per_percent_of_strain": -2.46}, "Hf": {"coordination": 6.4, "bond_A": 2.136, "bader_charge_e": 2.73, "mean_born_charge_e": 5.17, "shift_against_O_pm_per_MV_per_cm": 1.21, "shift_against_O_pm_per_percent_of_strain": -1.39}, "O": {"coordination": 3.3, "bond_A": 2.144, "bader_charge_e": -1.37, "mean_born_charge_e": -2.59}}, "mean_stress_in_the_plane_GPa": 8.4, "anions'_mean_polar_shift_A": 0.225, "vacancies'_and_guest_anions'_sites": [{"what": "anion vacancy", "bonded_sites": ["Gd", "Hf", "Hf"], "nearest_dopant_A": 2.1}], "effective_polar_frequency_per_cm": 256, "ions'_part_of_the_permittivity_33": {"linear": 27.9, "between fields of ±1 MV/cm": 28.0}, "with_the_ions_clamped": {"e33_C_per_m2": 0.52, "C33_GPa": 421}, "ions'_part_of_e33_C_per_m2": {"linear": -2.71, "between strains of ±0.5%": -2.71}}}, "tetragonal (P4₂/nmc)": {"orientation": "It has its fourfold axis at about 55° to the film's normal.", "mean_static_permittivity": {"r²SCAN+rVV10": 27.5, "r²SCAN": 28.0, "PBEsol": 28.4, "LDA": 26.5}, "static_permittivity_normal_to_the_film": {"r²SCAN+rVV10": 22.8, "r²SCAN": 23.7, "PBEsol": 24.1, "LDA": 22.2}, "static_permittivity's_principal_values": {"r²SCAN+rVV10": [19.2, 27.3, 36.1], "r²SCAN": [19.0, 28.8, 36.3], "PBEsol": [20.5, 29.2, 35.5], "LDA": [20.0, 26.4, 33.0]}, "mean_optical_permittivity": {"r²SCAN+rVV10": 4.64, "r²SCAN": 4.6, "PBEsol": 5.03, "LDA": 5.07}, "gap_eV": {"r²SCAN+rVV10": 4.76, "r²SCAN": 4.78, "PBEsol": 4.23, "LDA": 4.2, "HSE06": 5.91}, "lattice_constants_A": {"r²SCAN+rVV10": [5.236, 5.122, 5.12], "r²SCAN": [5.262, 5.129, 5.138], "PBEsol": [5.228, 5.12, 5.119], "LDA": [5.171, 5.083, 5.073]}, "share_of_Hf_and_Zr_with_eight_bonds_of_those_that_vacancies_allow": {"r²SCAN+rVV10": 0.23, "r²SCAN": 0.19, "PBEsol": 0.19, "LDA": 0.23}, "what_explains_them_in_r²SCAN+rVV10": {"angles_deg": [92.0, 93.2, 92.7], "volume_per_cation_site_A3": 34.21, "density_g_per_cm3": 10.128, "by_element": {"Gd": {"coordination": 7.5, "bond_A": 2.356, "bader_charge_e": 2.22, "mean_born_charge_e": 3.99, "shift_against_O_pm_per_MV_per_cm": 1.36}, "Hf": {"coordination": 6.4, "bond_A": 2.132, "bader_charge_e": 2.73, "mean_born_charge_e": 5.15, "shift_against_O_pm_per_MV_per_cm": 1.11}, "O": {"coordination": 3.3, "bond_A": 2.143, "bader_charge_e": -1.37, "mean_born_charge_e": -2.58}}, "mean_stress_in_the_plane_GPa": 4.3, "anions'_mean_tetragonal_shift_along_a_b_c_A": [0.29, 0.02, 0.05], "vacancies'_and_guest_anions'_sites": [{"what": "anion vacancy", "bonded_sites": ["Hf", "Hf", "Hf", "Hf"], "nearest_dopant_A": 4.1}], "effective_polar_frequency_per_cm": 252, "ions'_part_of_the_permittivity_33": {"linear": 27.0, "between fields of ±1 MV/cm": 27.2}}}, "monoclinic (P2₁/c)": {"orientation": "It has its long axis (when stress-free) at about 55° to the film's normal, its twofold axis at about 55° to the film's normal and the normal within its obtuse angle.", "mean_static_permittivity": {"r²SCAN+rVV10": 18.3, "r²SCAN": 18.7, "PBEsol": 19.2, "LDA": 18.4}, "static_permittivity_normal_to_the_film": {"r²SCAN+rVV10": 18.4, "r²SCAN": 18.7, "PBEsol": 19.3, "LDA": 18.4}, "static_permittivity's_principal_values": {"r²SCAN+rVV10": [15.2, 19.1, 20.5], "r²SCAN": [15.3, 19.5, 21.2], "PBEsol": [15.8, 20.2, 21.6], "LDA": [15.2, 19.4, 20.4]}, "mean_optical_permittivity": {"r²SCAN+rVV10": 4.62, "r²SCAN": 4.59, "PBEsol": 5.0, "LDA": 5.04}, "gap_eV": {"r²SCAN+rVV10": 4.31, "r²SCAN": 4.44, "PBEsol": 3.85, "LDA": 3.76, "HSE06": 5.46}, "lattice_constants_A": {"r²SCAN+rVV10": [5.154, 5.329, 4.996], "r²SCAN": [5.176, 5.337, 5.012], "PBEsol": [5.153, 5.33, 4.99], "LDA": [5.101, 5.292, 4.945]}, "what_explains_them_in_r²SCAN+rVV10": {"angles_deg": [90.9, 95.6, 91.3], "volume_per_cation_site_A3": 34.12, "density_g_per_cm3": 10.154, "by_element": {"Gd": {"coordination": 6.7, "bond_A": 2.293, "bader_charge_e": 2.2, "mean_born_charge_e": 3.94, "shift_against_O_pm_per_MV_per_cm": 0.46}, "Hf": {"coordination": 6.6, "bond_A": 2.124, "bader_charge_e": 2.72, "mean_born_charge_e": 5.12, "shift_against_O_pm_per_MV_per_cm": 0.56}, "O": {"coordination": 3.3, "bond_A": 2.129, "bader_charge_e": -1.36, "mean_born_charge_e": -2.56}}, "mean_stress_in_the_plane_GPa": -0.3, "vacancies'_and_guest_anions'_sites": [{"what": "anion vacancy", "bonded_sites": ["Hf", "Hf", "Hf"], "nearest_dopant_A": 3.5}], "effective_polar_frequency_per_cm": 331, "ions'_part_of_the_permittivity_33": {"linear": 14.6, "between fields of ±1 MV/cm": 14.6}}}}, "changes": {"from": "HfO2 with Gd on 6.25% of the cation sites and compensating vacancies on 1.56% of the O sites, as a (111) film at 0% biaxial strain", "the polar phase's static permittivity normal to the film": {"r²SCAN+rVV10": 3.8, "r²SCAN": 5.0, "PBEsol": 4.5, "LDA": 3.6, "methods_agree_on_the_sign": "yes"}, "the polar phase's e33, in C/m²": {"r²SCAN+rVV10": -0.82, "r²SCAN": -1.9, "PBEsol": -0.9, "LDA": -0.39, "methods_agree_on_the_sign": "yes"}, "the polar phase's d33 with its plane clamped, in pm/V": {"r²SCAN+rVV10": 2.5, "r²SCAN": 2.43, "PBEsol": 2.92, "LDA": 3.09, "methods_agree_on_the_sign": "yes"}, "the tetragonal phase's static permittivity normal to the film, with its fourfold axis at about 55° to the film's normal": {"r²SCAN+rVV10": -6.7, "r²SCAN": -5.0, "PBEsol": -7.1, "LDA": -7.0, "methods_agree_on_the_sign": "yes", "note": "In at least one method the other case's tetragonal cell is far from its pure phase."}}, "r²SCAN+rVV10_structure_of_the_polar_phase": {"cell_A": [[10.63, -0.165, -0.218], [-0.187, 10.21, -0.218], [-0.187, -0.165, 10.239]], "fractional_positions": {"Gd": "0.9870 0.9918 0.9976; 0.7630 0.4951 0.7455", "Hf": "0.9857 0.9898 0.5022; 0.0204 0.7497 0.7416; 0.0196 0.7550 0.2453; 0.9845 0.4891 0.0003; 0.9838 0.4897 0.4973; 0.0149 0.2603 0.7497; 0.0133 0.2594 0.2479; 0.7678 0.9951 0.7418; 0.7693 0.9993 0.2570; 0.7362 0.7692 0.0188; 0.7371 0.7598 0.5011; 0.7659 0.4962 0.2496; 0.7355 0.2565 0.0020; 0.7353 0.2552 0.4984; 0.4839 0.9856 0.9976; 0.4824 0.9914 0.4979; 0.4898 0.7558 0.7352; 0.5120 0.7553 0.2477; 0.4863 0.4866 0.0059; 0.4891 0.4863 0.5059; 0.5137 0.2502 0.7466; 0.5162 0.2544 0.2449; 0.2606 0.9981 0.7525; 0.2674 0.9995 0.2489; 0.2365 0.7556 0.0015; 0.2346 0.7613 0.4985; 0.2720 0.4919 0.7552; 0.2697 0.4962 0.2551; 0.2334 0.2618 0.0069; 0.2334 0.2586 0.5032", "O": "0.8372 0.8528 0.8718; 0.8892 0.8584 0.6280; 0.8576 0.8638 0.3815; 0.8798 0.8537 0.1368; 0.9392 0.6003 0.8309; 0.8324 0.6011 0.5611; 0.9353 0.5940 0.3185; 0.8134 0.5924 0.0618; 0.8681 0.3479 0.8787; 0.8887 0.3570 0.6216; 0.8561 0.3624 0.3742; 0.8872 0.3664 0.1289; 0.9295 0.0942 0.8075; 0.8157 0.0883 0.5663; 0.9352 0.0982 0.3308; 0.8158 0.1043 0.0901; 0.5959 0.8491 0.8834; 0.6287 0.8858 0.6278; 0.6072 0.8887 0.3793; 0.6355 0.9002 0.1300; 0.5945 0.6388 0.6114; 0.6820 0.6582 0.3267; 0.5761 0.6544 0.0816; 0.6076 0.3852 0.8773; 0.6297 0.3770 0.6155; 0.6101 0.3940 0.3722; 0.6368 0.3907 0.1245; 0.6777 0.1449 0.8308; 0.5746 0.1478 0.5805; 0.6778 0.1567 0.3253; 0.5672 0.1565 0.0741; 0.3525 0.8616 0.8715; 0.3803 0.8683 0.6208; 0.3563 0.8631 0.3711; 0.3910 0.8602 0.1225; 0.4464 0.5943 0.8376; 0.3389 0.6120 0.5944; 0.4355 0.6020 0.3422; 0.3270 0.5985 0.0854; 0.3596 0.3603 0.8805; 0.3885 0.3632 0.6310; 0.3586 0.3658 0.3832; 0.3866 0.3610 0.1323; 0.4321 0.0908 0.8279; 0.3212 0.1023 0.5817; 0.4330 0.0989 0.3308; 0.3204 0.0948 0.0769; 0.1146 0.8804 0.8668; 0.1366 0.8951 0.6201; 0.1091 0.8908 0.3763; 0.1443 0.8860 0.1289; 0.1887 0.6510 0.8256; 0.0809 0.6543 0.5727; 0.1831 0.6557 0.3264; 0.0718 0.6585 0.0734; 0.1148 0.3932 0.8791; 0.1401 0.3963 0.6276; 0.1104 0.3915 0.3777; 0.1383 0.4037 0.1281; 0.1773 0.1552 0.8323; 0.0712 0.1594 0.5766; 0.1825 0.1575 0.3271; 0.0759 0.1726 0.0827"}}, "notes_on_the_results": {"doubts": ["The methods disagree widely on the polar phase's e33, in C/m²: from -3.13 to -1.8.", "In every method the tetragonal cell has distorted with the cell's own period, and only 19 to 23% of the Hf and Zr that could have eight bonds keep them. That can halve its permittivity."]}, "run_times": ["one phase's search with PET-MAD, and its r²SCAN+rVV10 relaxations in our DFT code, 3 runs (95 atoms): 1,047 to 1,539 s each on 4 vCPUs (AMD EPYC).", "one phase's search with PET-MAD, and its r²SCAN+rVV10 relaxations in our DFT code, 3 runs (95 atoms): 1,189 to 1,769 s each on 8 vCPUs (AMD EPYC).", "one phase's r²SCAN+rVV10 relaxations in our DFT code as a clamped film, with starts and steps from PET-MAD, 3 runs (95 atoms): 185 to 808 s each on 8 vCPUs (Intel Xeon).", "r²SCAN+rVV10 relaxations and responses to fields and strains, for 3 phases, in our DFT code (95 atoms): 3,475 s on 16 vCPUs (AMD EPYC).", "the phases relaxed again in r²SCAN, in our DFT code, with steps from PET-MAD (95 atoms): 462 s on 8 vCPUs (Intel Xeon).", "r²SCAN relaxations and responses to fields and strains, for 3 phases, in our DFT code (95 atoms): 2,356 s on 16 vCPUs (Intel Xeon).", "the phases relaxed again in PBEsol, in our DFT code, with steps from PET-MAD (95 atoms): 174 s on 8 vCPUs (Intel Xeon).", "PBEsol relaxations and responses to fields and strains, for 3 phases, in our DFT code (95 atoms): 1,458 s on 16 vCPUs (AMD EPYC).", "the phases relaxed again in LDA, in our DFT code, with steps from PET-MAD (95 atoms): 215 s on 8 vCPUs (Intel Xeon).", "LDA relaxations and responses to fields and strains, for 3 phases, in our DFT code (95 atoms): 1,556 s on 16 vCPUs (AMD EPYC).", "HSE06 single points in our DFT code, with a search for lower electronic states (95 atoms): 1,838 s on 16 vCPUs (Intel Xeon)."]}